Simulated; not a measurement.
{"formula": "C11H13NO", "space_group": "P2_1", "property": "orbital make-up of the electronic states", "method": {"name": "r²SCAN+rVV10, with Löwdin's projections of the states", "program": "our DFT code", "known_error": "In our tests on 61 crystals, our DFT code and VASP agreed within 0.05 eV on a centre and 1 point on a share nine times in ten, but another choice of orbitals often changes a share by 10 to 60% of itself, and typically moves a centre by 0.1 eV, or by 0.3 for an early metal's d and 0.7 for a metal's p."}, "notes": ["Our DFT code projects the states on free atoms' orbitals, made orthogonal by Löwdin's method, and our own script averages over energy, so counts and shares are approximate.", "A shell's centre is the mean energy of the middle 80% of its filled states, over all its element's atoms, and its marks are the means around their 10% and 90% points. Its count includes its share of the bonds, so a formally empty shell has one too.", "What a shell has below the lowest energy that is counted, as in the 2s bands of N, O and F, is left out, so its count can be short.", "Energies are from the valence-band top, and states are counted down to −12 eV. A shell may have gaps between its marks, so its centre is a mean and needn't be a level. Weight in a distant band can pull a mark far out, and the centre too.", "The shares of the highest filled and the lowest empty state are means over any states that are degenerate with them. Those within 0.3 eV can differ, since a flatter band nearby can outweigh that state.", "The rest of the states lies in shells that aren't named, such as most elements' outer s, or in no orbital, as between the atoms.", "The remaining notes are on the crystal's structure and ground state.", "In a crystal of molecules, the gap in r²SCAN+rVV10 was typically 35 to 45% narrower than by G₀W₀ in our tests."], "values": {"filled_shells": {"C 2p": {"electrons_per_atom": 2.8, "centre_eV": -4.54, "lower_mark_eV": -8.6, "upper_mark_eV": -1.3}, "H 1s": {"electrons_per_atom": 0.7, "centre_eV": -4.98, "lower_mark_eV": -9.7, "upper_mark_eV": -2.5}, "O 2p": {"electrons_per_atom": 4.7, "centre_eV": -2.57, "lower_mark_eV": -6.1, "upper_mark_eV": -0.3}, "N 2p": {"electrons_per_atom": 3.3, "centre_eV": -4.4, "lower_mark_eV": -9.7, "upper_mark_eV": -0.2}}, "shares_within_0.3_eV_of_the_valence_band_top_percent": {"N 2p": 38, "O 2p": 29, "C 2p": 23, "H 1s": 7, "the rest": 2}, "shares_within_0.3_eV_of_the_conduction_band_bottom_percent": {"C 2p": 78, "N 2p": 8, "O 2p": 7, "H 1s": 3, "the rest": 5}, "shares_of_the_highest_filled_state_percent": {"N 2p": 45, "C 2p": 27, "O 2p": 19, "H 1s": 7, "the rest": 2}, "shares_of_the_lowest_empty_state_percent": {"C 2p": 78, "N 2p": 8, "O 2p": 6, "H 1s": 3, "the rest": 5}}, "structure": {"cell": {"a": 6.246, "b": 8.293, "c": 8.93, "beta": 106.58}, "sites": [["C", "2a", 0.0175, 0, 0.1821], ["C", "2a", 0.0425, 0.9086, 0.0581], ["C", "2a", 0.0775, 0.1043, 0.6816], ["C", "2a", 0.1341, 0.2162, 0.5628], ["C", "2a", 0.1444, 0.3867, 0.0699], ["C", "2a", 0.1667, 0.659, 0.6784], ["C", "2a", 0.189, 0.5677, 0.8237], ["C", "2a", 0.1834, 0.0447, 0.3337], ["C", "2a", 0.3518, 0.4532, 0.0746], ["C", "2a", 0.3761, 0.5456, 0.9506], ["C", "2a", 0.3814, 0.2544, 0.6019], ["H", "2a", 0.0423, 0.329, 0.5586], ["H", "2a", 0.1031, 0.5879, 0.3459], ["H", "2a", 0.1289, 0.3175, 0.1691], ["H", "2a", 0.1366, 0.1554, 0.7989], ["H", "2a", 0.1557, -0.0133, 0.6809], ["H", "2a", 0.2011, 0.8541, 0.0598], ["H", "2a", 0.2434, 0.9386, 0.4073], ["H", "2a", 0.3307, 0.1074, 0.3187], ["H", "2a", 0.4161, 0.3341, 0.5146], ["H", "2a", 0.4347, 0.3133, 0.7158], ["H", "2a", 0.4819, 0.1455, 0.6074], ["H", "2a", 0.4928, 0.4301, 0.1757], ["H", "2a", 0.4652, 0.0999, 0.048], ["O", "2a", 0.3129, 0.732, 0.6375], ["N", "2a", 0.0525, 0.1492, 0.4055]], "relaxed_in": "r²SCAN+rVV10", "starting_structure": "a measured one from the Crystallography Open Database"}, "ground_state": {"method": "r²SCAN+rVV10", "program": "our DFT code", "energy_above_hull_meV_per_atom": 121, "magnetic_order": "none"}, "notes_on_the_results": {"notes": ["The remaining notes are on the crystal's structure and ground state.", "Its volume ends 6% smaller than in the measured structure from which it began. The calculation leaves out thermal and zero-point expansion."]}, "run_times": {"this_property": ["Our DFT code, r²SCAN+rVV10 single point with density of states (52 atoms, 45 k-points, 490-point k-mesh for the density of states): 2.3 min on 16 vCPUs (AMD EPYC)."]}}